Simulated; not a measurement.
{"step": "cyclo[C(CHCH)CHCHCHCHCH]* + O* → cyclo[C(CCH)CHCHCHCHCH]* + OH*", "face": "Mo(110)", "about": "Part of a network of reactions for the thermal atomic layer deposition of Mo on itself. The slab was cut from the crystal at rev-vdW-DF2's lattice (a = 3.149 Å), and is 6.7 Å thick, with its lowest 50% of atoms held. In rev-vdW-DF2's tests of this slab with Cl, CO and an adatom, a finer k-mesh than the energies' moved an energy of adsorption by up to 0.03 eV (1.5%), a wider cell (where the site was the same) by 0.02 eV (0.8%), and more held layers by 0.02 eV (0.9%), where the percentages are of those energies' mean size. ", "method": "Plane-wave PAW DFT in our DFT code. rev-vdW-DF2 made the structures and vibrations, from starts that learned potentials proposed, and r²SCAN+rVV10, optB88-vdW and RPBE are single points on those structures. optB88-vdW is close kin to rev-vdW-DF2, so their agreement shows little, and RPBE has no dispersion, so it binds large fragments too weakly. A star marks what is adsorbed. Each fragment is alone in its cell on a clean face, where a film that grows is crowded and rough. Energies are electronic, with no zero-point energy unless they say so. The slab is Mo64, with its lowest 32 atoms held, in a cell of 1.12 nm² by 22.5 Å, with a dipole correction. Its k-mesh is 2×2 shifted for structures and 3×3 for energies, which are extrapolated from a Gaussian smearing of 0.2 eV. Each energy had a search for lower electronic states. rev-vdW-DF2's also tested for a magnet, and the other methods have spin only where it found one. Wavenumbers are with the slab held still, so by the reduced mass the stretch of a bond to one of its atoms is too low, by up to about half where that atom is much the lighter. Reactants and products are each at their lowest found, and apart, from runs that aren't among those timed here. Atoms count as bonded within 1.22 times the sum of their covalent radii plus 0.1 Å, and hollows of different stacking aren't told apart.", "search": "The learned potential PET-MAD began 18 scans and 40 guesses with the bonds half made, and refined the lowest, which it also tried at 24 other places. Another learned potential climbed from 32 copies of the lowest tops. DFT tried 4 of the lowest paths, and a lower one may exist. Moves between sites and conformers are taken to be faster than the step. One calculator jumped between all these structures, which is the likely cause of any warning on its trajectory's energy.", "known_errors": ["Against 15 barriers of small molecules on Ru, Rh, Ir and NiAl, derived from measurements (three are those of functionals that match molecular beams, one of them RPBE), the mean absolute error was 0.41 eV (46% of the mean size) in rev-vdW-DF2, 0.50 (55%) in r²SCAN+rVV10, 0.35 (39%) in optB88-vdW and 0.16 (18%) in RPBE. On average rev-vdW-DF2 put the 7 from the gas 0.56 eV (77%) too low, the 5 splittings on the surface 0.29 eV (31%) too low and the 3 recombinations 0.28 eV (22%) too high. In rev-vdW-DF2, 29 differences between them of over 0.2 eV (0.87 on average) were 58% off, and 86% had the right sign. So rev-vdW-DF2 missed our pass mark (0.2 eV and 25%, with differences under 50% off and 85% right in sign). RPBE met it. Trends between faces are barely tested. No measured case had a halogen, a precursor or a large ligand, or was on Mo or a silicide.", "A random 162 steps were searched again on PET-MAD alone, about three times as hard and from another seed. In rev-vdW-DF2 its top was over 0.1 eV lower (about 14% of a typical barrier) in 24, and that much higher in 11. Only 10 of the lower ones were converged saddles that lead to the products, and those were at most 0.5 eV lower.", "As a test of the program alone, VASP made r²SCAN+rVV10 single points on the same structures for 1099 steps of smaller fragments without spin. Its barriers differed from our DFT code's by a mean 0.004 eV (0.6% of their mean size), and by at most 0.03."], "outcome": "The top is a saddle that was converged on DFT's forces, with a negative curvature along its mode. DFT relaxations from its two sides gave the structures before and after it. Those could stop at 0.05 eV/Å, so either may be a shelf and no true minimum.", "top_above_the_reactants_eV": {"rev-vdW-DF2": 1.89, "r²SCAN+rVV10": 2.0, "optB88-vdW": 1.96, "RPBE": 1.94, "range": "0.11 eV, 6% of their mean size (0.11 eV without RPBE)"}, "reaction_energy_eV": {"rev-vdW-DF2": 0.48, "r²SCAN+rVV10": 0.43, "optB88-vdW": 0.55, "RPBE": 0.48, "range": "0.12 eV, 25% of their mean size (0.12 eV without RPBE)", "signs": "agree"}, "rates": {"about": "By transition-state theory, at kT/h over the highest in free energy of the top and the two sides, with no tunnelling, diffusion or count of equivalent paths. Where two fragments meet, a constant is per site, and is to be multiplied by both coverages. The adsorbate's atoms vibrate harmonically on a rigid slab, with imaginary modes and those under 50 cm⁻¹ raised to that, which understates the entropy of what is loosely bound.", "°C": [200, 300, 400], "forward": {"rev-vdW-DF2_zero_point_change_to_the_top_eV": -0.15, "rev-vdW-DF2_prefactor_over_the_top_at_300_°C_per_s": "1.3e+13", "log10_rate_constant_per_s": {"rev-vdW-DF2": [-5.5, -2.2, 0.2], "r²SCAN+rVV10": [-6.6, -3.1, -0.7], "optB88-vdW": [-6.2, -2.8, -0.3], "RPBE": [-6.0, -2.6, -0.2], "range": [1.1, 0.9, 0.9], "range_without_RPBE": [1.1, 0.9, 0.9]}}, "backward": {"rev-vdW-DF2_zero_point_change_to_the_top_eV": -0.14, "rev-vdW-DF2_prefactor_over_the_top_at_300_°C_per_s": "6.3e+12", "log10_rate_constant_per_s": {"rev-vdW-DF2": [-0.8, 1.6, 3.3], "r²SCAN+rVV10": [-2.5, 0.2, 2.1], "optB88-vdW": [-0.7, 1.7, 3.4], "RPBE": [-1.2, 1.3, 3.0], "range": [1.8, 1.5, 1.3], "range_without_RPBE": [1.8, 1.5, 1.3]}}}, "in_rev-vdW-DF2": {"apart": {"cyclo[C(CHCH)CHCHCHCHCH]*": "C to 3 Mo; C to 2 Mo (×3); C to 1 Mo (×4)", "O*": "O to 3 Mo", "cyclo[C(CCH)CHCHCHCHCH]*": "C to 3 Mo (×3); C to 1 Mo (×3); C to 2 Mo (×2)", "OH*": "O to 3 Mo"}, "along_the_path": {"before": {"eV_against_the_top_on_the_structures_mesh": -1.68, "parting_C3–H4_Å": 1.1, "forming_H4–O16_Å": 2.45, "bonded": "C to 3 Mo; C to 2 Mo (×3); C to 1 Mo (×4); O to 3 Mo"}, "top": {"eV_against_the_top_on_the_structures_mesh": 0.0, "parting_C3–H4_Å": 1.59, "forming_H4–O16_Å": 1.21, "bonded": "C to 3 Mo; C to 2 Mo (×3); H to 1 Mo; C to 1 Mo (×4); O to 3 Mo"}, "after": {"eV_against_the_top_on_the_structures_mesh": -0.89, "parting_C3–H4_Å": 3.44, "forming_H4–O16_Å": 0.98, "bonded": "C to 3 Mo (×2); C to 1 Mo (×4); C to 2 Mo (×2); O to 2 Mo"}}, "at_the_top": {"bonds_to_the_slab_Å": {"C1–Mo(s)": [2.17, 2.26, 2.29], "C3–Mo(s)": [2.19, 2.34], "H4–Mo(s)": [2.12], "C5–Mo(s)": [2.27], "C6–Mo(s)": [2.42], "C8–Mo(s)": [2.26], "C10–Mo(s)": [2.61, 2.69], "C12–Mo(s)": [2.24], "C14–Mo(s)": [2.44, 2.48], "O16–Mo(s)": [2.05, 2.21, 2.3]}, "own_bonds_Å": {"C1–C3": 1.49, "C3–C5": 1.45, "C5–C6": 1.44, "C6–C8": 1.46, "C8–C10": 1.44, "C10–C12": 1.43, "C5–C14": 1.48, "C12–C14": 1.44, "H4–O16": 1.21}, "bader_charge_e": -2.63, "bader_charges_e": {"C1": -0.67, "C3": -0.5, "C5": -0.1, "C6": -0.17, "C8": -0.18, "C10": -0.14, "C12": -0.17, "C14": -0.25, "O16": -1.13}, "work_function_eV": {"clean": 4.84, "with_it": 4.17}, "d_band_centre_of_the_bonded_atoms_when_clean_eV": -0.21, "largest_move_of_a_slab_atom_Å": 0.17, "wavenumbers_cm-1": "1582i 106 163 180 231 262 291 307 313 330 383 417 461 469 490 523 539 569 602 676 680 697 753 761 789 863 900 938 962 980 990 1063 1081 1113 1199 1215 1280 1305 1325 1354 1381 1405 2885 2945 3024 3044 3073 3086", "structure_Å": "C1 0.00 0.00 1.55; H2 0.45 -0.40 2.48; C3 -0.89 1.18 1.73; H4 -0.08 2.54 1.90; C5 -2.27 0.97 2.14; C6 -3.25 2.02 2.23; H7 -2.93 3.01 2.56; C8 -4.67 1.70 2.37; H9 -5.33 2.43 2.85; C10 -5.08 0.32 2.37; H11 -6.10 0.09 2.68; C12 -4.12 -0.75 2.40; H13 -4.40 -1.71 2.85; C14 -2.74 -0.44 2.12; H15 -2.01 -1.19 2.47; O16 0.56 3.45 1.45; Mo(s) -1.44 -1.02 0.09; Mo(s) 1.29 -0.89 0.05; Mo(s) 0.43 1.63 0.05; Mo(s) -2.36 1.71 0.00; Mo(s) -5.10 1.69 0.15; Mo(s) -4.14 -0.90 0.17; Mo(s) -0.59 4.33 0.00; Mo(s) 2.17 4.16 0.10"}}, "run_times": ["a search for a fragment's poses with the learned potential PET-MAD (79 atoms): 285 s on 16 vCPUs (AMD EPYC).", "a search for a step's saddles with the learned potential PET-MAD (80 atoms): 1,174 s on 16 vCPUs (AMD EPYC).", "rev-vdW-DF2 search for a saddle and its ends in our DFT code, with the learned potential PET-MAD choosing the steps, 2 runs (80 atoms): 564 to 1,428 s each on 16 vCPUs (AMD EPYC).", "rev-vdW-DF2 relaxation of a slab in our DFT code (64 atoms): 29 s on 16 vCPUs (AMD EPYC).", "rev-vdW-DF2 single point on a slab in our DFT code, with a search for lower electronic states, 3 runs (64 to 80 atoms): 19 to 455 s each on 16 vCPUs (AMD EPYC).", "r²SCAN+rVV10 single point on a slab in our DFT code, with a search for lower electronic states, 2 runs (64 to 80 atoms): 123 to 201 s each on 16 vCPUs (AMD EPYC).", "optB88-vdW single point on a slab in our DFT code, with a search for lower electronic states, 2 runs (64 to 80 atoms): 37 to 75 s each on 16 vCPUs (AMD EPYC).", "RPBE single point on a slab in our DFT code, with a search for lower electronic states, 2 runs (64 to 80 atoms): 32 to 62 s each on 16 vCPUs (AMD EPYC).", "searches for saddles and their ends with a learned potential, and not DFT (80 atoms): 22 s on one shared H100.", "rev-vdW-DF2 force constants of an adsorbate by finite differences in our DFT code, 3 runs (80 atoms): 524 to 679 s each on 16 vCPUs (AMD EPYC)."]}